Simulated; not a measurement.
{"formula": "K2ZnCoF6", "space_group": "Fm-3m", "property": "effective masses", "method": {"name": "r²SCAN+U without spin–orbit coupling or phonons, as the bare bands' conductivity masses, averaged over each edge's carriers at 300 K", "program": "The DFT code and BoltzTraP2 26.3.1"}, "notes": ["The distance to the next band is the least at one k-point, among the states within 0.1 eV of the edge.", "The masses are averaged over magnetic domains.", "The moments are held in their order, which a real crystal may have lost at 300 K. Another order, even of nearly the same energy, can halve or double a heavy mass.", "Values are capped at 50 mₑ. A heavier mass is only rough, and the interpolation's noise can make it far too light.", "These masses can depend strongly on the U, and with the same U two codes differed by a quarter in one of our tests. Real carriers in such a crystal may hop as small polarons, which are left out.", "The remaining notes are on the crystal's structure and ground state.", "In our tests on five chlorides and bromides, the gap in r²SCAN with a U was up to 1.5 eV too narrow. We have tested no fluoride, whose gap may be several eV too narrow.", "r²SCAN+U can choose the wrong magnetic order, or give one to a crystal that really has none."], "caution": "Some of these results are doubtful; see the notes after them.", "structure": {"cell": {"a": 8.114}, "sites": [["K", "8c", 0.25, 0.25, 0.25], ["Zn", "4a", 0, 0, 0], ["Co", "4b", 0.5, 0.5, 0.5], ["F", "24e", 0.2491, 0, 0]], "relaxed_in": "r²SCAN+U (U = 2.3 eV on Co)", "starting_structure": "a calculated one from the Alexandria database"}, "values": {"electron_mass_mₑ": "over 50", "electron_density_of_states_mass_mₑ": 34, "effective_density_of_conduction_states_at_300_K_per_cm3": 4.9e+21, "distance_to_the_next_conduction_band_of_its_spin_eV": 0.41, "hole_mass_mₑ": 28, "hole_density_of_states_mass_mₑ": 15, "effective_density_of_valence_states_at_300_K_per_cm3": 1.5e+21, "distance_to_the_next_valence_band_of_its_spin_eV": 0.0}, "ground_state": {"method": "r²SCAN+U", "program": "dft", "energy_above_hull_meV_per_atom": 2, "magnetic_order": "antiferromagnetic"}, "notes_on_the_results": {"notes": ["Electrons: 300 mₑ in all directions. Their density-of-states mass, with all bands and valleys, is 33.5 mₑ. At the edge's own wavevector, the next band of its spin lies 1.22 eV higher. Among the states within 0.1 eV of the edge, that vertical distance falls to about 0.41 eV.", "The magnetic cell is twice as large as the crystal's primitive cell. That folds the bands, so the next band can be the same one, brought from another wavevector."], "on_the_method": {"known_error": "We have no test on magnets or on bands as narrow as its electrons' and holes', whose masses depend strongly on the functional and the U, and whose real carriers often hop as small polarons."}}, "run_times": {"this_property": ["r²SCAN+U single point with band energies, 4 runs (20 atoms, 216 k-points, spin-polarised): from 55 s (bands at 63 k-points) to 91 s (bands at 320 k-points) on 16 vCPUs (Intel Xeon), summing to 4.8 min.", "BoltzTraP2, band interpolation and Boltzmann transport (20 atoms, 10 bands, 139 irreducible k-points): 6 s on 4 vCPUs (AMD EPYC).", "Together these used 78 vCPU-minutes."]}}